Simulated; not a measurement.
{"molecule": "Y(OH)(OiPr)2", "what": "The cross section and rate for the ionisation of hydroxodiisopropoxoyttrium by electrons, with its polarisability, in the gas", "formula": "C6H15O3Y", "ligands": {"OH": "hydroxo", "OiPr": "isopropoxo"}, "about": "Each species is calculated as one molecule in vacuum, in its lowest form found. Molecules are chosen to fill series, and some have never been made.", "series": ["The ions of M(OH)(OiPr)2, in the gas", "The ions of Y(OiPr)2X, in the gas", "The ions of Y(OH)X2, in the gas"], "method": {"structure": "The lowest form found of the neutral, a singlet, from starts that the learned potential OrbMol-v2 proposed. It was relaxed in ωB97X-D3(BJ), in PySCF.", "cross_section": "The binary-encounter-Bethe (BEB) model of Kim and Rudd (Phys. Rev. A 50, 3954), a formula with no fitted constant, on the binding and kinetic energies of Hartree–Fock orbitals from PySCF 2.15.1. Those are in def2-TZVP. The level with the largest share (75%) of the orbital that ωB97X-D3(BJ)'s ion lacks is moved to ωB97M-V's vertical ionisation energy, as is any that lies above that, and the others keep Hartree–Fock's energies, which are often too deep. The rates depend strongly on those levels, so they're rougher than the peak. It's the total over all the ions that a collision gives, but leaves out excitation followed by autoionisation. Orbitals of like energies are listed together. Atoms beyond Ne have that basis uncontracted, and SBKJC core potentials, after Huo and Kim (Chem. Phys. Lett. 319, 576). Ionisation from those cores is left out.", "on_G₀W₀'s_levels": "The same sum, on ωB97X-D3(BJ)'s orbitals in that basis, with their binding energies from PySCF's G₀W₀ (density-fitted, by analytic continuation), and with no level moved. Each estimates a band of the photoelectron spectrum, without spin–orbit coupling, though beyond about 20 eV a real band often breaks up into satellites. Levels that DFT puts deeper than 40 eV only keep DFT's energies, and are marked so. A level's make-up is Löwdin's, in the free atoms' orbitals.", "dipole_and_polarisability": "ωB97M-V without its VV10 term, in PySCF, with all electrons in x2c-TZVPPall and diffuse functions. The polarisability is the electronic part alone, from the dipole in small static fields."}, "checks_against_measurements": ["On 1 measured peak cross section of a transition metal's compound, BEB on Hartree–Fock's levels is off by 0.30 Å² (2.0%), but that is too few to judge. BEB on G₀W₀'s levels is off by 9.7%.", "The rates, and the cross sections away from the peak, aren't checked.", "On 23 measured first photoelectron bands of transition metals' compounds (mostly closed shells), G₀W₀ is off by a mean of 0.25 eV (2.6%) and at most 0.7 eV, which passes the limit of 5% that was set beforehand. Their deeper levels aren't checked.", "On 16 measured polarisabilities (of hydrides, halides, three metallocenes and OsO4), ωB97M-V is off by a mean of 0.31 Å³ (3.6%), which passes the limit of 6% that was set beforehand, as do its trends. It had no case like this one, so this counts as unchecked."], "vertical_ionisation_energy_eV": {"ωB97M-V": 9.28, "PBE0-D3(BJ)": 8.71, "r²SCAN-D4": 8.3, "B2GP-PLYP-D3(BJ)": 9.4}, "Hartree–Fock_orbitals_[binding_eV,kinetic_eV,electrons]": [[10.9, 51.5, 4, "moved to the ionisation energy"], [11.1, 49.4, 4], [12.4, 55.4, 4], [13.4, 34.7, 6], [13.7, 35.3, 2], [14.1, 40.1, 4], [14.3, 27.0, 4], [15.7, 34.1, 4], [16.1, 35.3, 4], [16.9, 51.2, 2], [17.2, 32.9, 4], [20.9, 40.1, 4], [25.1, 35.0, 4], [27.4, 41.9, 4], [32.4, 61.4, 2], [33.1, 53.7, 2], [34.6, 67.9, 2], [35.0, 36.6, 2], [36.8, 48.9, 4], [60.1, 24.3, 2], [305.4, 436.0, 12], [557.7, 794.4, 6]], "BEB_cross_section_Å²": {"10 eV": 0.163, "12 eV": 0.78, "15 eV": 2.76, "20 eV": 7.97, "30 eV": 15.9, "50 eV": 23.0, "70 eV": 24.9, "100 eV": 24.8, "200 eV": 20.2, "500 eV": 12.1, "1000 eV": 7.39}, "its_peak": {"eV": 81, "Å²": 25.1}, "BEB_rate_coefficient_for_Maxwellian_electrons_m³_per_s": {"kT = 2 eV": {"value": 4.9e-16, "with_the_methods'_highest_and_lowest_ionisation_energies": [4.7e-16, 7.4e-16]}, "kT = 3 eV": {"value": 4.1e-15, "with_the_methods'_highest_and_lowest_ionisation_energies": [4e-15, 5.2e-15]}, "kT = 5 eV": {"value": 2.9e-14, "with_the_methods'_highest_and_lowest_ionisation_energies": [2.8e-14, 3.2e-14]}, "kT = 10 eV": {"value": 1.6e-13, "with_the_methods'_highest_and_lowest_ionisation_energies": [1.6e-13, 1.7e-13]}}, "on_G₀W₀'s_levels": {"G₀W₀_levels_[binding_eV,kinetic_eV,electrons,make-up]": [[9.6, 55.3, 4, "70% O 2p"], [9.8, 52.3, 4, "60% O 2p"], [10.9, 55.8, 4, "89% O 2p"], [12.6, 34.5, 8, "51% C 2p, 33% H 1s"], [13.0, 41.8, 4, "43% C 2p, 29% O 2p"], [13.6, 27.5, 4, "59% C 2p, 38% H 1s"], [14.5, 33.3, 4, "62% C 2p"], [15.0, 35.8, 2, "52% C 2p, 20% H 1s"], [15.0, 39.7, 2, "42% C 2p, 28% O 2p"], [15.4, 48.5, 2, "53% O 2p"], [15.8, 32.8, 4, "53% C 2p, 20% H 1s"], [18.8, 41.0, 4, "28% H 1s, 26% C 2p"], [22.2, 35.9, 4, "48% C 2s, 33% H 1s"], [23.9, 43.7, 4, "48% C 2s, 22% H 1s"], [28.4, 70.3, 2, "61% O 2s"], [28.7, 61.9, 2, "42% O 2s"], [29.3, 67.1, 2, "57% O 2s"], [32.3, 38.2, 4, "88% Y 4p"], [32.5, 40.6, 2, "76% Y 4p"], [53.2, 24.4, 2, "97% Y 4s", "DFT's"], [279.5, 435.5, 12, "99% C 1s", "DFT's"], [521.5, 793.8, 6, "100% O 1s", "DFT's"]], "BEB_cross_section_Å²": {"10 eV": 0.114, "12 eV": 1.11, "15 eV": 3.95, "20 eV": 10.2, "30 eV": 18.9, "50 eV": 26.5, "70 eV": 28.4, "100 eV": 27.9, "200 eV": 22.5, "500 eV": 13.4, "1000 eV": 8.15}, "its_peak": {"eV": 78, "Å²": 28.5}, "BEB_rate_coefficient_for_Maxwellian_electrons_m³_per_s": {"kT = 2 eV": 6.6e-16, "kT = 3 eV": 5.5e-15, "kT = 5 eV": 3.6e-14, "kT = 10 eV": 1.9e-13}, "agreement": "Its first level, at 9.53 eV, is 3% above ωB97M-V's vertical ionisation energy. Its peak is 13% above that on Hartree–Fock's levels, and its rate at kT = 3 eV is 33% above theirs."}, "in_ωB97M-V": {"dipole_moment_D": 0.17, "mean_polarisability_Å³": 18.9}, "atoms_in_ωB97X-D3(BJ)_Å": "Y 0.000 0.000 0.000; O -0.210 -0.737 -1.893; H -0.307 -1.087 -2.776; C 0.822 -2.985 2.851; C -0.312 -1.963 2.797; C -0.304 -1.042 4.017; O -0.224 -1.208 1.620; H 0.747 -3.623 3.747; H 1.796 -2.467 2.877; H 0.797 -3.632 1.961; H -1.273 -2.518 2.789; H 0.644 -0.480 4.059; H -0.413 -1.612 4.954; H -1.130 -0.316 3.955; C -0.528 4.119 0.639; C 0.753 3.286 0.635; C 1.473 3.348 1.982; O 0.459 1.957 0.305; H -1.030 4.054 -0.339; H -1.221 3.741 1.411; H -0.318 5.180 0.852; H 1.429 3.701 -0.140; H 1.748 4.382 2.245; H 0.823 2.946 2.776; H 2.394 2.743 1.952", "run_times": ["ωB97X-D3(BJ) relaxations of a neutral species, with its vibrations, and its single points in four functionals and with spin–orbit coupling, and its ions at that structure, its Hartree–Fock orbitals and its dipole in small fields, in PySCF (25 atoms): 1,188 s on 16 vCPUs (AMD EPYC).", "ωB97X-D3(BJ) single points of a neutral and its cation, with the neutral's Hartree–Fock orbitals and G0W0 levels, in PySCF (25 atoms): 190 s on 16 vCPUs (AMD EPYC)."]}